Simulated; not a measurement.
{"formula": "Mg5PdIn4", "space_group": "P4/mmm", "property": "orbital make-up of the electronic states", "method": {"name": "r²SCAN, with Löwdin's projections of the states", "program": "our DFT code", "known_error": "In our tests on 61 crystals, our DFT code and VASP agreed within 0.05 eV on a centre and 1 point on a share nine times in ten, but another choice of orbitals often changes a share by 10 to 60% of itself, and typically moves a centre by 0.1 eV, or by 0.3 for an early metal's d and 0.7 for a metal's p."}, "notes": ["Our DFT code projects the states on free atoms' orbitals, made orthogonal by Löwdin's method, and our own script averages over energy, so counts and shares are approximate.", "A shell's centre is the mean energy of the middle 80% of its filled states, over all its element's atoms, and its marks are the means around their 10% and 90% points. Its count includes its share of the bonds, so a formally empty shell has one too.", "Energies are from the Fermi level, and states are counted down to −12 eV, or −17 for In 5s and In 5p. A shell may have gaps between its marks, so its centre is a mean and needn't be a level. Weight in a distant band can pull a mark far out, and the centre too.", "Densities of states are of both spins, and are converged to about 5%, except beside narrow peaks and in dips. Those at the Fermi level are averaged over about 0.1 eV, so beside a steep edge they take in its tail.", "The rest of the states lies in shells that aren't named, such as most elements' outer s, or in no orbital, as between the atoms. Most metals' empty p shells aren't projected on, so their neighbours' counts and shares take in part of that weight.", "These states are calculated without spin–orbit coupling, which would split In 5p."], "caution": "The crystal's structure or ground state is in some doubt; see the notes after the results.", "structure": {"cell": {"a": 3.201, "c": 20.718}, "sites": [["Mg", "1a", 0, 0, 0], ["Mg", "2g", 0, 0, 0.2128], ["Mg", "2g", 0, 0, 0.4256], ["Pd", "1d", 0.5, 0.5, 0.5], ["In", "2h", 0.5, 0.5, 0.1066], ["In", "2h", 0.5, 0.5, 0.3181]], "relaxed_in": "r²SCAN", "starting_structure": "a calculated one from the Alexandria database"}, "values": {"filled_shells": {"Pd 4d": {"electrons_per_atom": 9.7, "centre_eV": -3.33, "lower_mark_eV": -4.4, "upper_mark_eV": -2.3}, "In 5s": {"electrons_per_atom": 1.4, "centre_eV": -5.48, "lower_mark_eV": -8.5, "upper_mark_eV": -1.4}, "In 5p": {"electrons_per_atom": 2.8, "centre_eV": -3.05, "lower_mark_eV": -6.8, "upper_mark_eV": -0.6}}, "states_at_the_fermi_level_per_eV_per_atom": 0.38, "mean_states_per_eV_per_atom_in_ranges_from_the_fermi_level": {"−1.5 to 0 eV": 0.34, "−0.3 to 0 eV": 0.33, "0 to 0.3 eV": 0.38, "0 to 1.5 eV": 0.36}, "shares_at_the_fermi_level_percent": {"In 5p": 48, "In 5s": 12, "Pd 4d": 4, "the rest": 36}, "states_at_the_fermi_level_per_eV_per_atom_of_its_element": {"Pd 4d": 0.16, "In 5s": 0.12, "In 5p": 0.45}}, "ground_state": {"method": "r²SCAN", "program": "our DFT code", "energy_above_hull_meV_per_atom": 11, "magnetic_order": "none"}, "notes_on_the_results": {"notes": ["Within 1.5 eV of the Fermi level the density of states, per eV and atom and averaged over about 0.1 eV, is highest (0.39) at +0.25 eV. Within 1.5 eV of the Fermi level it is lowest (0.31) at −0.25 eV.", "The remaining notes are on the crystal's structure and ground state.", "The crystal's relaxation moved far from the starting structure."]}, "run_times": {"this_property": ["Our DFT code, r²SCAN single point with density of states (10 atoms, 363 k-points, 1,600-point k-mesh for the density of states): 19 s on 16 vCPUs (AMD EPYC)."]}}